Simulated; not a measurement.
{"material": "amorphous SiO₂/largely crystalline HfO₂ with an oxide layer of 75% V and 25% Nb", "family": "dipole layers between amorphous silica and largely crystalline hafnia", "design": {"dopant": "V", "codopant": "Nb", "share": 25}, "added_cations_1e14_per_cm2": {"Nb": 1.81, "V": 5.44}, "method": "Learned potentials made this structure. NEP89 quenched the two films, and PET-MAD relaxed them, and then, with every mass set to 25 u, melted the middle of the stack at 5000 K, held it at 3200 K for 4.5 ps, cooled it to 1400 K in 9 ps and then to 100 K, and relaxed it. r²SCAN at 500 eV (PAW, Γ point, dipole correction) then relaxed it for up to 12 steps, towards 0.12 eV/Å. Atoms tagged 0 stayed where the potentials put them, and those tagged 2 moved as one body. The undoped stacks' and crystalline oxides' values were calculated beforehand in the DFT code, with the same PAW files. A threshold shift is the vacuum step of a blank, which is the same stack with a layer of HfO₂, less this stack's.", "check_against_measurements": "This method missed its check: for six elements, differences between mean shifts were 0.32 V off, where 0.25 was allowed and predicting no change gives 0.44. That supports a large change's direction, and not its size. The other quantities are unchecked. No measured shift was compared for Nb. No measured shift was compared for V.", "limits": "There is no silicon channel, gate metal or fixed charge, and the layer was put at the interface by hand. The potentials have no explicit long-range electrostatics. PET-MAD's energies favour large dipoles more than r²SCAN's do, so it probably exaggerates differences between layers. The slab's free faces can set its gap. The melt's height is fixed by an assumed volume for each oxide, which the added thickness mostly repeats.", "note": "This is one small glass. Its step scatters from glass to glass by 0.6 to 1.2 V, depending on the layer, so only the mean of many is a prediction. A state's shares are as the DFT code divides it among the atoms, and another division would give other shares.", "zero_of_the_shifts": "The blank only adds HfO₂ to HfO₂, which should shift nothing, yet its vacuum step lies 0.26 ± 0.05 V from that of the stack with no layer, for an unknown cause. So the zero of these shifts is unsure by about that much, and those from the blank were mostly more negative than the measured ones.", "threshold_shift_of_all_cells_V": {"mean": -0.271, "standard_error": 0.072, "cells": 125, "mean_from_the_stack_with_no_layer": -0.012}, "r2SCAN": {"vacuum_step_hafnia_less_silica_eV": -1.877, "slab_gap_eV": 2.38, "highest_filled_state_shares": {"O": 0.96, "Si": 0.01, "Hf": 0.02, "V": 0.01, "Nb": 0.0}, "lowest_empty_state_shares": {"O": 0.26, "Si": 0.0, "Hf": 0.02, "V": 0.72, "Nb": 0.01}, "threshold_shift_V": 0.1, "largest_force_left_eV_per_angstrom": 0.107, "dopants": {"Nb": {"effective_coordination_number": 5.27, "oxygen_bond_angstrom": 1.95, "share_of_its_oxygens_on_Si": 0.18, "share_of_its_oxygens_on_Hf": 0.55}, "V": {"effective_coordination_number": 3.96, "oxygen_bond_angstrom": 1.718, "share_of_its_oxygens_on_Si": 0.21, "share_of_its_oxygens_on_Hf": 0.62}}, "Si_O_Si_bridges": 44, "oxygens_on_one_Si": 8, "O_O_bonds": 0}, "structure_from_the_learned_potentials": {"cell_angstrom": [10.5, 10.5, 30.0], "elements": "O O Si O Si Si Si O O O O Si O O O O O O O Si O Si O Si O Si Si O O Si O Si O O O O O Si O O Si O Si Si O O Si O O O O Si Si O O O Si O Si O O O O O O O O Si O Si Si O O O O O Hf O O Hf Hf Hf O O Hf O O O O O Hf O O Hf Hf Hf Hf O O O O O Hf O Hf O O O Hf O O O O O O O Hf Hf Hf Hf Hf O Hf Hf O O O O O O Hf O O Hf O O O Hf O O Hf O O O V V O Nb V O O O V O V O O O O O O V O Nb O O O O O O O O", "tags": "1010111001001001011010101001001001000011101110100000010011100111011000101121211111112112222112121211112112212112222211111121211111112111122111111111111111111111111111111111", "positions_angstrom": [[3.544, 1.297, 9.858], [4.858, 1.587, 7.505], [5.013, 6.91, 9.376], [4.294, 5.002, 6.583], [0.507, 0.92, 12.566], [3.142, 1.911, 11.305], [4.742, 5.778, 13.895], [9.667, 4.363, 5.988], [8.791, 8.791, 8.131], [1.562, 1.664, 11.574], [9.619, 6.216, 7.651], [8.195, 3.984, 6.608], [4.381, 5.923, 10.481], [8.882, 0.385, 5.036], [7.023, 5.058, 6.252], [9.938, 4.518, 10.16], [2.601, 3.229, 5.772], [4.046, 1.097, 12.373], [7.998, 2.541, 10.506], [2.325, 1.642, 5.873], [4.183, 6.812, 15.047], [7.65, 1.052, 5.882], [2.602, 3.454, 15.776], [9.894, 7.629, 8.387], [5.373, 9.21, 12.285], [5.708, 5.776, 6.84], [1.197, 8.036, 6.112], [7.617, 5.632, 16.532], [0.794, 8.129, 7.709], [0.125, 5.529, 6.557], [5.834, 8.192, 9.959], [8.999, 10.402, 8.137], [2.305, 1.253, 7.476], [5.482, 4.59, 14.795], [0.942, 1.291, 5.13], [7.701, 0.554, 7.434], [5.988, 5.991, 8.428], [3.509, 1.893, 8.382], [7.315, 10.348, 11.025], [7.608, 7.728, 11.742], [3.283, 5.081, 11.328], [0.524, 9.231, 5.259], [6.571, 8.886, 11.237], [4.526, 10.269, 13.147], [0.0, 6.427, 12.092], [8.339, 3.732, 8.205], [0.292, 5.833, 10.633], [3.242, 3.494, 8.392], [4.696, 9.592, 6.948], [5.389, 7.23, 6.178], [7.774, 2.646, 5.829], [4.857, 0.524, 6.247], [4.173, 8.086, 6.856], [7.545, 5.134, 10.819], [3.883, 7.493, 8.35], [3.593, 0.827, 5.264], [8.405, 4.014, 9.885], [9.276, 3.635, 15.658], [7.402, 6.14, 12.156], [1.544, 5.079, 7.217], [6.196, 0.616, 5.349], [9.457, 1.124, 12.12], [3.519, 3.472, 11.29], [10.287, 7.18, 9.864], [0.556, 6.672, 5.491], [9.34, 0.472, 9.588], [1.844, 5.389, 10.646], [10.387, 0.167, 5.616], [2.803, 8.039, 5.995], [2.924, 4.26, 6.987], [8.475, 1.008, 10.839], [10.269, 0.291, 7.227], [5.034, 2.658, 21.658], [8.483, 0.893, 22.176], [6.108, 4.425, 23.14], [8.978, 3.779, 18.198], [1.834, 6.171, 24.117], [5.085, 6.144, 21.578], [3.024, 7.85, 20.373], [1.699, 6.121, 20.092], [4.805, 5.946, 19.337], [1.446, 10.136, 16.658], [7.384, 8.912, 15.557], [8.477, 7.96, 22.108], [9.519, 0.923, 23.894], [5.966, 4.408, 19.543], [7.489, 9.687, 20.466], [6.107, 0.925, 23.147], [8.305, 2.672, 24.241], [3.163, 7.923, 24.078], [6.996, 6.177, 22.522], [4.647, 8.396, 17.365], [0.28, 5.36, 18.806], [1.834, 9.669, 24.12], [4.044, 7.914, 22.235], [6.997, 2.674, 22.522], [1.741, 2.811, 20.368], [8.303, 6.167, 24.237], [8.302, 6.134, 20.276], [0.692, 4.529, 21.04], [5.922, 6.168, 12.846], [10.112, 9.904, 20.097], [9.52, 4.423, 23.882], [7.852, 8.906, 18.14], [6.209, 2.514, 18.929], [3.159, 0.921, 24.068], [0.082, 2.665, 23.178], [0.416, 7.644, 20.454], [6.997, 9.675, 22.525], [8.492, 4.409, 22.153], [2.612, 6.167, 22.256], [8.302, 9.669, 24.248], [0.081, 6.17, 23.181], [0.081, 9.669, 23.19], [6.106, 7.925, 23.149], [0.794, 4.418, 24.954], [4.089, 4.414, 22.269], [4.044, 0.911, 22.154], [6.028, 9.475, 18.841], [9.33, 4.358, 20.194], [0.735, 3.22, 15.042], [0.61, 5.296, 15.73], [9.519, 7.923, 23.89], [8.908, 8.045, 19.944], [3.161, 4.425, 24.066], [7.979, 1.106, 15.559], [5.444, 0.784, 19.557], [2.553, 9.547, 22.269], [1.909, 2.749, 18.373], [2.264, 8.324, 16.288], [9.681, 5.464, 17.095], [5.002, 9.662, 21.711], [0.793, 0.923, 24.964], [8.852, 0.918, 20.185], [2.967, 6.419, 18.184], [8.433, 5.732, 13.351], [3.241, 4.606, 20.259], [1.833, 2.67, 24.115], [0.792, 7.917, 24.962], [10.3, 2.304, 20.184], [1.613, 9.435, 20.374], [2.5, 0.907, 20.623], [7.632, 2.67, 20.529], [2.628, 2.802, 22.261], [8.867, 8.348, 16.586], [6.683, 10.47, 15.577], [4.476, 2.845, 17.819], [8.878, 2.24, 16.877], [1.924, 8.596, 13.009], [6.78, 3.151, 16.948], [9.333, 7.086, 15.498], [2.557, 7.943, 11.714], [6.245, 4.712, 16.38], [0.444, 4.282, 13.426], [3.027, 2.479, 17.119], [3.226, 9.544, 13.81], [5.129, 5.603, 17.298], [9.984, 9.547, 16.31], [0.754, 9.814, 12.51], [9.559, 7.353, 17.953], [7.988, 1.309, 18.383], [3.577, 7.327, 16.719], [0.119, 1.607, 16.69], [10.285, 5.996, 13.888], [5.919, 0.133, 17.026], [1.114, 7.456, 14.045], [5.529, 0.283, 14.322], [0.758, 1.466, 14.064], [2.97, 0.884, 16.458], [3.48, 5.405, 12.932], [5.779, 7.653, 19.596], [1.76, 9.82, 18.467]]}, "structure_after_r2SCAN": {"cell_angstrom": [10.5, 10.5, 30.0], "elements": "O O Si O Si Si Si O O O O Si O O O O O O O Si O Si O Si O Si Si O O Si O Si O O O O O Si O O Si O Si Si O O Si O O O O Si Si O O O Si O Si O O O O O O O O Si O Si Si O O O O O Hf O O Hf Hf Hf O O Hf O O O O O Hf O O Hf Hf Hf Hf O O O O O Hf O Hf O O O Hf O O O O O O O Hf Hf Hf Hf Hf O Hf Hf O O O O O O Hf O O Hf O O O Hf O O Hf O O O V V O Nb V O O O V O V O O O O O O V O Nb O O O O O O O O", "tags": "1010111001001001011010101001001001000011101110100000010011100111011000101121211111112112222112121211112112212112222211111121211111112111122111111111111111111111111111111111", "positions_angstrom": [[3.539, 1.27, 9.85], [4.858, 1.587, 7.505], [4.985, 6.874, 9.376], [4.294, 5.002, 6.583], [0.424, 0.855, 12.482], [3.075, 1.855, 11.288], [4.677, 5.644, 13.881], [9.667, 4.363, 5.988], [8.791, 8.791, 8.131], [1.487, 1.604, 11.502], [9.619, 6.216, 7.651], [8.195, 3.984, 6.608], [4.326, 5.865, 10.451], [8.882, 0.385, 5.036], [7.023, 5.058, 6.252], [9.881, 4.491, 10.164], [2.601, 3.229, 5.772], [3.927, 1.03, 12.395], [7.915, 2.524, 10.48], [2.325, 1.642, 5.873], [4.097, 6.613, 15.072], [7.65, 1.052, 5.882], [2.456, 3.177, 15.824], [9.894, 7.629, 8.387], [5.293, 9.183, 12.288], [5.708, 5.776, 6.84], [1.197, 8.036, 6.112], [7.431, 5.36, 16.581], [0.794, 8.129, 7.709], [0.125, 5.529, 6.557], [5.799, 8.14, 9.99], [8.999, 10.402, 8.137], [2.305, 1.253, 7.476], [5.385, 4.404, 14.737], [0.942, 1.291, 5.13], [7.701, 0.554, 7.434], [5.988, 5.991, 8.428], [3.509, 1.893, 8.382], [7.249, 10.313, 11.023], [7.533, 7.699, 11.811], [3.222, 5.026, 11.3], [0.524, 9.231, 5.259], [6.51, 8.855, 11.263], [4.386, 10.186, 13.155], [-0.084, 6.345, 12.101], [8.339, 3.732, 8.205], [0.237, 5.798, 10.634], [3.242, 3.494, 8.392], [4.696, 9.592, 6.948], [5.389, 7.23, 6.178], [7.774, 2.646, 5.829], [4.857, 0.524, 6.247], [4.173, 8.086, 6.856], [7.486, 5.12, 10.81], [3.883, 7.493, 8.35], [3.593, 0.827, 5.264], [8.352, 3.997, 9.876], [9.16, 3.373, 15.668], [7.336, 6.094, 12.162], [1.544, 5.079, 7.217], [6.196, 0.616, 5.349], [9.371, 1.115, 12.097], [3.452, 3.416, 11.294], [10.271, 7.164, 9.87], [0.556, 6.672, 5.491], [9.297, 0.466, 9.596], [1.785, 5.336, 10.63], [10.387, 0.167, 5.616], [2.803, 8.039, 5.995], [2.924, 4.26, 6.987], [8.389, 0.992, 10.819], [10.269, 0.291, 7.227], [4.836, 2.257, 21.691], [8.29, 0.496, 22.183], [5.912, 4.012, 23.146], [8.768, 3.456, 18.192], [1.637, 5.759, 24.123], [4.898, 5.731, 21.586], [2.813, 7.451, 20.39], [1.507, 5.729, 20.105], [4.63, 5.53, 19.336], [1.258, 9.79, 16.691], [7.186, 8.642, 15.579], [8.28, 7.57, 22.126], [9.322, 0.51, 23.901], [5.806, 4.009, 19.495], [7.294, 9.297, 20.482], [5.91, 0.512, 23.154], [8.108, 2.26, 24.248], [2.966, 7.51, 24.085], [6.8, 5.765, 22.528], [4.478, 8.097, 17.419], [0.074, 5.008, 18.825], [1.637, 9.256, 24.127], [3.847, 7.502, 22.243], [6.8, 2.261, 22.529], [1.535, 2.398, 20.389], [8.106, 5.754, 24.244], [8.099, 5.74, 20.336], [0.498, 4.128, 21.045], [5.86, 6.09, 12.865], [9.908, 9.504, 20.144], [9.324, 4.011, 23.888], [7.63, 8.542, 18.169], [6.064, 2.124, 18.867], [2.962, 0.508, 24.074], [-0.115, 2.252, 23.185], [0.212, 7.237, 20.486], [6.8, 9.262, 22.532], [8.298, 3.978, 22.161], [2.418, 5.759, 22.271], [8.105, 9.256, 24.254], [-0.116, 5.758, 23.188], [-0.116, 9.256, 23.196], [5.909, 7.512, 23.155], [0.597, 4.005, 24.961], [3.892, 4.008, 22.282], [3.852, 0.504, 22.164], [5.81, 9.085, 18.878], [9.137, 3.969, 20.195], [0.607, 3.063, 15.008], [0.457, 5.11, 15.757], [9.322, 7.51, 23.897], [8.713, 7.654, 19.97], [2.964, 4.012, 24.073], [7.825, 0.809, 15.557], [5.298, 0.427, 19.586], [2.365, 9.142, 22.286], [1.73, 2.413, 18.402], [2.11, 7.998, 16.321], [9.501, 5.169, 17.109], [4.809, 9.25, 21.708], [0.597, 0.51, 24.97], [8.648, 0.523, 20.18], [2.801, 6.087, 18.179], [8.359, 5.634, 13.345], [3.06, 4.223, 20.265], [1.636, 2.257, 24.121], [0.596, 7.505, 24.968], [10.101, 1.901, 20.187], [1.401, 9.03, 20.403], [2.302, 0.499, 20.638], [7.424, 2.258, 20.529], [2.431, 2.392, 22.274], [8.645, 8.06, 16.634], [6.498, 10.207, 15.614], [4.31, 2.465, 17.813], [8.755, 1.933, 16.849], [1.759, 8.502, 12.947], [6.606, 2.841, 16.879], [9.159, 6.841, 15.528], [2.414, 7.802, 11.692], [6.081, 4.416, 16.358], [0.384, 4.185, 13.422], [2.839, 2.145, 17.133], [3.065, 9.425, 13.745], [4.92, 5.267, 17.27], [9.764, 9.272, 16.42], [0.649, 9.744, 12.383], [9.36, 7.027, 17.99], [7.878, 0.981, 18.347], [3.432, 7.009, 16.745], [-0.011, 1.304, 16.665], [10.195, 5.887, 13.904], [5.791, -0.146, 17.096], [0.94, 7.415, 14.06], [5.313, 0.133, 14.417], [0.679, 1.361, 13.989], [2.771, 0.549, 16.49], [3.413, 5.343, 12.904], [5.6, 7.24, 19.611], [1.526, 9.459, 18.496]]}, "run_times": ["melt and quench of 2 cells with the learned potential PET-MAD, 64 runs (172 atoms): 3,737 to 7,446 s each on 4 vCPUs (AMD EPYC, Intel Xeon).", "r²SCAN relaxation, 128 runs (172 atoms): 113 to 1,363 s each on 16 vCPUs (AMD EPYC, Intel Xeon).", "HSE06 single point, 4 runs (172 atoms): 660 to 1,230 s each on 16 vCPUs (AMD EPYC, Intel Xeon)."]}